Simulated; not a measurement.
{"subject": "A step of wet etching: the Si–H bond of Si(OSiH₃)₂(SiH₃)–H, attacked in water by water, helped by NH₃, with 3 further water molecules", "context": "The cluster is a free molecule that stands for one site of silicon's native oxide, with no lattice to hold it. The etchant is met in ammonia and the SC-1 clean. Clusters and etchants are crossed systematically, so this needn't be a workable etch, and one step's rate isn't a film's etch rate.", "cluster_smiles": "[SiH3]O[Si:1]([SiH3])(O[SiH3])[H:2]", "etchant_smiles": "[OH2:3].N", "numbered_atoms": "1 is the centre, 2 leaves it, and 3 or an atom like it attacks. Protons on N, O, S and halogens are free to move, so the names are of the starting forms.", "total_charge": 0, "method": {"search": "A learned potential (OrbMol-v2), with a correction for the solvent that we fitted to DFT, searched at random for the complexes, intermediates and saddles, with protons passing directly or by way of the other molecules. It kept only paths on which the named etchant breaks the named bond, though a water may bind the centre too, and which leave the cluster's other bonds whole. So an attack by another of the molecules, on another bond or on a capping group may be faster. Most of that search ran on a quicker network that we taught to copy the potential, which then refined the lowest. All structures are closed shells, so no path by way of radicals, or of the solid's own electrons and holes, was searched.", "structures_and_vibrations": "B3LYP-D4 in PySCF, in a C-PCM continuum of water with SMD's radii (but at least 2 Å for metals), then converged the lowest candidates, followed each saddle downhill to both its ends by relaxations in short steps, and gave the vibrations, by differences of its forces. Its basis is def2-SVP on H to F, and def2-TZVP on heavier atoms without the main groups' f functions, with diffuse functions on N, chalcogens and halogens. Every structure, vibration and energy here is from DFT or beyond. ", "energies": "Final energies are single points by PySCF, in the def2-TZVPD basis with density fitting, in SMD's continuum of water at 25 °C, with SMD18's radii for Br and I and at least 2 Å for each metal. Elements past Kr have def2's scalar-relativistic core potentials, and there is no other relativity, no spin–orbit coupling and no counterpoise correction. The second continuum is C-PCM, with 1.2 times the van der Waals radii (1.32 Å for H, and at least 2.4 Å for metals) and no surface tensions. The values in a vacuum are on the same structures. There most ions with two or more negative charges don't bind their last electrons, which only the basis holds in. CCSD(T) is a composite estimate of its basis limit in a vacuum, with ωB97M-V's solvation energy added: Hartree–Fock in quadruple zeta, MP2's correlation extrapolated from triple and quadruple zeta (both by PySCF), and Psi4's DLPNO-CCSD(T) less its local MP2 in triple zeta, with its normal cut-offs, but for a tight one on pairs and looser ones on triples. The bases are jun-cc-pV(n+d)Z for H, B to F and Al to Cl, cc-pwCVnZ for the d block, and aug-cc-pwCVnZ less its highest diffuse shell for the heavier p block, with core potentials from Cu on. The d block's outer cores and the heavier p block's d shells are correlated, and other cores are frozen. On 14 small reactions of ours, the local approximation was 0.014 eV (0.6% of their mean size) from canonical CCSD(T) on average, and at most 0.04 eV (3%), and bound every complex a little too weakly.", "charges_and_bond_orders": "Charges, Wiberg's bond orders (both in intrinsic atomic orbitals) and frontier levels are ωB97M-V's in SMD. Atoms are numbered by their lines in that point's own structure, and angles are in degrees.", "free_energies": "A free energy adds to each method's energy the zero-point and thermal terms of a rigid rotor and harmonic oscillator, with Grimme's free-rotor entropy for soft modes, at 1 mol/L. Each state is the lowest arrangement that was found for it, with no symmetry number or entropy of conformers, so values are for one bond. Changes of conformer and of hydrogen bonds, the moves of protons away from an intermediate's centre or within the reactants' and products' complexes, and a metal's uptake of water are all taken to be fast.", "barriers_and_rates": "The barrier is the largest rise in free energy along the path, from the separate reactants, their complex, or any intermediate that is reached before that rise's top. B3LYP-D4, with estimated thermal terms, judges which minima off the path are so reached. But where such a minimum seemed deep enough to raise the barrier, and its way in lay within about 30 kJ/mol of that top, ωB97M-V at 25 °C settles it for all methods. Every method's barrier is along the path that is lowest by ωB97M-V, which needn't be its own lowest. Rates are Eyring's, with no tunnelling or recrossing. The continuum is that of pure water at 25 °C at every temperature, which is a rough stand-in for a hot or concentrated bath, and its own entropy is counted in the energy. Bringing molecules together costs a gas's entropy here, so a barrier from the separate reactants probably grows too fast with temperature, by roughly 15 kJ/mol in 100 K, and these rates give no reliable activation energy."}, "known_errors": "These calculations missed their check against measurements, in every method. On 31 measured rates of molecules in water, ωB97M-V's barriers are 13 kJ/mol (17%) off on average, which is over a hundredfold in rate. It orders 49 of 53 clearly different pairs of molecules' rates rightly, but its differences are about as far off as the measured ones are large. Against 19 etch rates of Si, Ge and their compounds, each taken as one site's barrier, it's 27 kJ/mol (30%) off, and orders only 16 of 21 clear pairs rightly, so it doesn't predict selectivities. Its 22 activation energies are 30 kJ/mol (51%) too low on average. No molecule tested an oxidation, fluoride's attack on Si, or any bond of Si or Ge but Si–O, and nothing tested HfO₂, ZrO₂, a low-k film or any III–V compound but AlN. For Si–Si and Si–H bonds, ωB97M-V's barriers are 4 kJ/mol (5%) off on average against five etch rates of silicon, in baths with no oxidant. Water's own path also runs in such a bath, so a barrier above water's doesn't mean that this etchant slows the step. In our own tests, three new searches in place of the one, with an earlier and less thorough way of following them up, moved 102 barriers by 4 kJ/mol (6%) on average, 13 of them by over 10, and by at most 26. Converging and vibrating the structures again in a triple-zeta basis on every atom moved 21 smaller cases' barriers by 1.2 kJ/mol (1.4%) on average, and by at most 4. The forces leave out the grid's response. Adding it, on a finer grid, moved 34 structures' free energies by 0.3 kJ/mol on average (0.4% of a typical barrier), and by at most 3.", "separate_reactants": {"about": "The zero of every level is the cluster alone at 1 mol/L, and the etchant together with its waters at 1 mol/L, each in the continuum.", "cluster": {"centre": "Si3", "centre's_charge": 1.24, "centre's_neighbours": [{"atoms": "Si3–H10", "group": "H, which leaves", "length_ang": 1.479, "bond_order": 0.88, "charge": -0.18}, {"atoms": "Si3–O2", "group": "O(Si)", "length_ang": 1.641, "bond_order": 0.73, "charge": -1.01, "hydrogen_bonds_accepted": 0, "angle_from_the_leaving_atom": 107}, {"atoms": "Si3–Si4", "group": "SiH₃", "length_ang": 2.351, "bond_order": 0.93, "charge": 0.31, "angle_from_the_leaving_atom": 114}, {"atoms": "Si3–O5", "group": "O(Si)", "length_ang": 1.641, "bond_order": 0.73, "charge": -1.01, "hydrogen_bonds_accepted": 0, "angle_from_the_leaving_atom": 107}], "highest_filled_eV": -9.711, "lowest_empty_eV": 0.897}, "etchant_with_its_waters": {"molecules": "NH₃ + 4 H₂O", "highest_filled_eV": -10.638, "imaginary_modes_counted_as_real_per_cm": ["34i"]}}, "mechanism": "associative: the centre takes a new group, and the bond breaks afterwards", "lowest_path_found": [{"point": "the reactants' complex", "molecules": "Si₄H₁₀O₂ + NH₃ + 4 H₂O", "free_energy_at_25_C_kJ_per_mol": {"ωB97M-V": 35.9, "PBE0-D3(BJ)": 32.9, "r²SCAN-D4": 33.8, "LC-ωPBE-D3(BJ)": 35.9, "ωB97M-V in C-PCM": 43.3}, "energy_without_thermal_terms_by_ωB97M-V_kJ_per_mol": -30.8, "centre": "Si3", "centre's_charge": 1.22, "centre's_neighbours": [{"atoms": "Si3–H7", "group": "H, which leaves", "length_ang": 1.483, "bond_order": 0.87, "charge": -0.18}, {"atoms": "Si3–O2", "group": "O(Si)", "length_ang": 1.653, "bond_order": 0.71, "charge": -1.0, "hydrogen_bonds_accepted": 1, "angle_from_the_leaving_atom": 108}, {"atoms": "Si3–Si4", "group": "SiH₃", "length_ang": 2.347, "bond_order": 0.94, "charge": 0.34, "angle_from_the_leaving_atom": 114}, {"atoms": "Si3–O5", "group": "O(Si)", "length_ang": 1.64, "bond_order": 0.73, "charge": -1.0, "hydrogen_bonds_accepted": 0, "angle_from_the_leaving_atom": 108}]}, {"point": "saddle 1", "what": "Between the two ends of its descents, Si3–O11 forms and H29 moves from O11 to N9.", "unstable_mode_per_cm": "796i", "that_mode_mostly_changes": ["N9–H29", "O11–H29"], "free_energy_at_25_C_kJ_per_mol": {"ωB97M-V": 47.0, "PBE0-D3(BJ)": 44.8, "r²SCAN-D4": 37.9, "LC-ωPBE-D3(BJ)": 44.2, "ωB97M-V in C-PCM": 51.4}, "energy_without_thermal_terms_by_ωB97M-V_kJ_per_mol": -17.0, "centre": "Si3", "centre's_charge": 1.19, "centre's_neighbours": [{"atoms": "Si3–H7", "group": "H, which leaves", "length_ang": 1.488, "bond_order": 0.85, "charge": -0.21}, {"atoms": "Si3–O2", "group": "O(Si)", "length_ang": 1.707, "bond_order": 0.63, "charge": -0.99, "hydrogen_bonds_accepted": 1, "angle_from_the_leaving_atom": 115}, {"atoms": "Si3–Si4", "group": "SiH₃", "length_ang": 2.352, "bond_order": 0.92, "charge": 0.31, "angle_from_the_leaving_atom": 125}, {"atoms": "Si3–O5", "group": "O(Si)", "length_ang": 1.771, "bond_order": 0.53, "charge": -1.05, "hydrogen_bonds_accepted": 0, "angle_from_the_leaving_atom": 93}, {"atoms": "Si3–O11", "group": "OH₂", "length_ang": 1.898, "bond_order": 0.43, "charge": -0.8, "hydrogen_bonds_accepted": 0, "angle_from_the_leaving_atom": 85}], "other_changing_bonds": [{"atoms": "N9–H29", "length_ang": 1.31, "bond_order": 0.42}, {"atoms": "O11–H29", "length_ang": 1.191, "bond_order": 0.44}]}, {"point": "intermediate 1", "what": "an adduct", "molecules": "Si₄H₁₁O₃⁻ + NH₄⁺ + 3 H₂O", "free_energy_at_25_C_kJ_per_mol": {"ωB97M-V": 29.6, "PBE0-D3(BJ)": 27.7, "r²SCAN-D4": 24.0, "LC-ωPBE-D3(BJ)": 29.1, "ωB97M-V in C-PCM": 34.5}, "energy_without_thermal_terms_by_ωB97M-V_kJ_per_mol": -49.9, "centre": "Si3", "centre's_charge": 1.22, "centre's_neighbours": [{"atoms": "Si3–H7", "group": "H, which leaves", "length_ang": 1.499, "bond_order": 0.81, "charge": -0.23}, {"atoms": "Si3–O2", "group": "O(Si)", "length_ang": 1.82, "bond_order": 0.48, "charge": -1.02, "hydrogen_bonds_accepted": 1, "angle_from_the_leaving_atom": 90}, {"atoms": "Si3–Si4", "group": "SiH₃", "length_ang": 2.354, "bond_order": 0.9, "charge": 0.28, "angle_from_the_leaving_atom": 120}, {"atoms": "Si3–O5", "group": "O(Si)", "length_ang": 1.832, "bond_order": 0.48, "charge": -1.02, "hydrogen_bonds_accepted": 1, "angle_from_the_leaving_atom": 90}, {"atoms": "Si3–O8", "group": "OH", "length_ang": 1.703, "bond_order": 0.68, "charge": -0.88, "hydrogen_bonds_accepted": 1, "angle_from_the_leaving_atom": 118}]}, {"point": "saddle 2", "what": "Between the two ends of its descents, Si3–H7 breaks and H26 moves from N9 to H7.", "unstable_mode_per_cm": "1120i", "that_mode_mostly_changes": ["H7–H26", "N9–H26"], "free_energy_at_25_C_kJ_per_mol": {"ωB97M-V": 64.0, "PBE0-D3(BJ)": 54.4, "r²SCAN-D4": 41.9, "LC-ωPBE-D3(BJ)": 63.1, "ωB97M-V in C-PCM": 69.7}, "energy_without_thermal_terms_by_ωB97M-V_kJ_per_mol": 4.8, "centre": "Si3", "centre's_charge": 1.42, "centre's_neighbours": [{"atoms": "Si3–H7", "group": "H₂, which leaves", "length_ang": 1.988, "bond_order": 0.23, "charge": -0.31}, {"atoms": "Si3–O2", "group": "O(Si)", "length_ang": 1.709, "bond_order": 0.6, "charge": -1.01, "hydrogen_bonds_accepted": 1, "angle_from_the_leaving_atom": 174}, {"atoms": "Si3–Si4", "group": "SiH₃", "length_ang": 2.322, "bond_order": 0.91, "charge": 0.32, "angle_from_the_leaving_atom": 73}, {"atoms": "Si3–O5", "group": "O(Si)", "length_ang": 1.66, "bond_order": 0.69, "charge": -1.0, "hydrogen_bonds_accepted": 0, "angle_from_the_leaving_atom": 83}, {"atoms": "Si3–O12", "group": "OH", "length_ang": 1.66, "bond_order": 0.73, "charge": -0.9, "hydrogen_bonds_accepted": 1, "angle_from_the_leaving_atom": 84}], "other_changing_bonds": [{"atoms": "H7–H26", "length_ang": 1.027, "bond_order": 0.42}, {"atoms": "N9–H26", "length_ang": 1.3, "bond_order": 0.44}]}, {"point": "the products' complex", "molecules": "Si₄H₉O₃⁻ + NH₄⁺ + H₂ + 3 H₂O", "free_energy_at_25_C_kJ_per_mol": {"ωB97M-V": -77.3, "PBE0-D3(BJ)": -75.7, "r²SCAN-D4": -90.0, "LC-ωPBE-D3(BJ)": -78.2, "ωB97M-V in C-PCM": -72.3}, "energy_without_thermal_terms_by_ωB97M-V_kJ_per_mol": -117.9, "centre": "Si3", "centre's_charge": 1.5, "centre's_neighbours": [{"atoms": "Si3–H7", "group": "H₂, which leaves", "length_ang": 5.74, "bond_order": 0, "charge": 0.0}, {"atoms": "Si3–O2", "group": "O(Si)", "length_ang": 1.658, "bond_order": 0.68, "charge": -1.02, "hydrogen_bonds_accepted": 0}, {"atoms": "Si3–Si4", "group": "SiH₃", "length_ang": 2.339, "bond_order": 0.89, "charge": 0.29}, {"atoms": "Si3–O5", "group": "O(Si)", "length_ang": 1.656, "bond_order": 0.69, "charge": -1.02, "hydrogen_bonds_accepted": 0}, {"atoms": "Si3–O11", "group": "O", "length_ang": 1.597, "bond_order": 0.92, "charge": -1.03, "hydrogen_bonds_accepted": 3}]}], "barrier": {"at_25_C_kJ_per_mol": {"ωB97M-V": 64.0, "PBE0-D3(BJ)": 54.4, "r²SCAN-D4": 41.9, "LC-ωPBE-D3(BJ)": 63.1, "ωB97M-V in C-PCM": 69.7}, "range_over_the_methods_kJ_per_mol": 27.8, "that_range_as_percent_of_ωB97M-V's_barrier": 43, "by_ωB97M-V_it_runs": "from the separate reactants to saddle 2", "its_parts_by_ωB97M-V_kJ_per_mol": {"energy_in_a_vacuum": -7.9, "the_continuum": 12.7, "zero_point_energy": -2.2, "thermal_enthalpy": -3.0, "minus_T_times_entropy": 64.4}, "the_same_rise_by_the_structures'_B3LYP-D4_kJ_per_mol": 74.2}, "rates": [{"celsius": 25, "barrier_by_ωB97M-V_kJ_per_mol": 64.0, "log10_of_the_rate_per_second_with_1_mol_per_L_of_etchant": {"ωB97M-V": 1.6, "PBE0-D3(BJ)": 3.3, "r²SCAN-D4": 5.4, "LC-ωPBE-D3(BJ)": 1.7, "ωB97M-V in C-PCM": 0.6}, "log10_of_the_dilute_rate_constant_from_the_separate_reactants_by_ωB97M-V_L_per_mol_s": 1.6}, {"celsius": 80, "barrier_by_ωB97M-V_kJ_per_mol": 75.5, "log10_of_the_rate_per_second_with_1_mol_per_L_of_etchant": {"ωB97M-V": 1.7, "PBE0-D3(BJ)": 3.1, "r²SCAN-D4": 5.0, "LC-ωPBE-D3(BJ)": 1.8, "ωB97M-V in C-PCM": 0.9}}], "net_reaction": {"about": "That bond's reaction with the neutral reagent, between separate molecules in the continuum with no explicit water, each at 1 mol/L but for water, which is pure. Against eight measured equilibria, ωB97M-V's net reactions are 28 kJ/mol (109%) too favourable for the four in which HF replaces a borate's OH, and 6 (47%) off on average for the rest.", "smiles": "O + [SiH3]O[SiH]([SiH3])O[SiH3] >> O[Si]([SiH3])(O[SiH3])O[SiH3] + [H][H]", "free_energy_at_25_C_kJ_per_mol": {"ωB97M-V": -91.7, "PBE0-D3(BJ)": -83.7, "r²SCAN-D4": -97.6, "LC-ωPBE-D3(BJ)": -86.9, "CCSD(T)": -90.1, "ωB97M-V in C-PCM": -98.9}, "energy_without_thermal_terms_by_ωB97M-V_kJ_per_mol": -81.0}, "other_saddles_or_held_points": {"about": "These are the structures' own B3LYP-D4 energies, with no thermal terms, above the reactants' complex. None is on the paths above.", "list": [{"between": ["the products' complex", "an intermediate with the bond broken and a new group on the centre"], "is_a_saddle": true, "energy_kJ_per_mol": 40.2, "changing_bonds_ang": ["H–H 0.98", "O–H 1.30", "N–H 1.09"]}, {"between": ["intermediate 1", "an intermediate with the bond broken and a new group on the centre"], "is_a_saddle": true, "energy_kJ_per_mol": 43.6, "changing_bonds_ang": ["Si–H 2.24"]}]}, "starts_in_the_search": 9118, "series": ["Si–H, with SiH₃ or OSiH₃ on the centre, in which what changes is the number of OSiH₃ groups on the centre", "Si(OSiH₃)₂(SiH₃)–H with each etchant"], "structures_ang": {"the separate cluster": ["Si -0.130 -2.521 0.706", "O -0.187 -1.541 -0.617", "Si -0.222 -0.019 -1.230", "Si -2.047 1.151 -0.322", "O 1.175 0.759 -0.861", "Si 2.127 1.476 0.278", "H 1.213 -2.439 1.330", "H -1.158 -2.097 1.688", "H -0.397 -3.907 0.261", "H -0.267 -0.149 -2.703", "H -3.322 0.463 -0.657", "H -2.097 2.537 -0.858", "H -1.918 1.218 1.158", "H 3.106 2.340 -0.419", "H 1.288 2.294 1.187", "H 2.836 0.436 1.060"], "the reactants' complex": ["Si 1.008 -3.165 1.057", "O 1.247 -1.538 0.821", "Si 2.196 -0.492 -0.037", "Si 2.977 1.172 1.422", "O 1.278 0.157 -1.231", "Si 0.717 1.517 -1.981", "H 3.275 -1.288 -0.672", "O -2.960 2.210 -0.553", "N -1.255 -1.817 -1.959", "O -1.039 -0.128 1.942", "O -1.085 2.552 1.434", "O -2.827 -0.572 -0.059", "H 1.381 -3.503 2.449", "H -0.423 -3.458 0.829", "H 1.850 -3.923 0.101", "H 3.805 0.550 2.488", "H 1.834 1.886 2.048", "H 3.808 2.155 0.677", "H -0.691 1.286 -2.364", "H 1.534 1.776 -3.189", "H 0.820 2.669 -1.053", "H -1.702 -0.352 1.234", "H -2.290 2.421 0.145", "H -1.212 -2.830 -1.828", "H -0.299 -1.463 -1.877", "H -1.547 -1.659 -2.926", "H -0.218 2.849 1.119", "H -0.218 -0.559 1.645", "H -0.966 1.592 1.654", "H -3.789 2.593 -0.228", "H -2.932 0.367 -0.329", "H -2.277 -1.006 -0.780"], "saddle 1": ["Si 0.477 -2.229 -0.348", "O -0.006 -0.715 -0.786", "Si 0.641 0.849 -0.561", "Si -0.740 2.565 0.263", "O 0.213 1.346 -2.205", "Si 0.224 0.542 -3.624", "H 2.102 0.979 -0.813", "O -3.186 -0.070 1.527", "N 3.364 -0.672 1.745", "O -2.752 -0.572 -1.134", "O 1.171 0.405 1.207", "O -0.839 -0.364 2.902", "H 1.949 -2.360 -0.472", "H -0.184 -3.183 -1.269", "H 0.081 -2.553 1.044", "H -2.065 2.591 -0.419", "H -0.099 3.883 -0.028", "H -1.001 2.545 1.730", "H 1.399 -0.368 -3.739", "H 0.291 1.524 -4.739", "H -1.000 -0.281 -3.817", "H -3.531 0.831 1.624", "H -3.071 -0.200 0.553", "H 3.920 -0.796 0.894", "H 3.912 -0.102 2.394", "H 3.241 -1.595 2.170", "H -1.769 -0.597 -1.135", "H -2.984 0.166 -1.718", "H 2.209 -0.115 1.471", "H 0.463 0.131 1.845", "H -0.745 -1.319 3.037", "H -1.686 -0.263 2.398"], "intermediate 1": ["Si -2.872 -2.085 -0.909", "O -1.471 -1.241 -0.822", "Si -1.019 -0.049 0.477", "Si 0.804 -1.440 1.007", "O -0.562 1.176 1.761", "Si -1.331 1.516 3.163", "H -2.343 -0.260 1.149", "O -0.906 1.169 -0.709", "N 1.175 0.769 -2.559", "O 0.230 -1.885 -2.851", "O 1.874 2.269 1.327", "O 3.280 1.091 -0.698", "H -3.075 -2.948 0.286", "H -4.055 -1.188 -1.023", "H -2.822 -2.957 -2.110", "H 0.295 -2.771 1.456", "H 1.708 -0.950 2.088", "H 1.667 -1.715 -0.178", "H -1.477 0.309 4.022", "H -0.535 2.525 3.908", "H -2.694 2.067 2.929", "H -0.715 2.029 -0.304", "H 1.256 1.358 -3.393", "H 1.023 -0.227 -2.827", "H 3.613 0.239 -0.379", "H 0.351 1.050 -1.984", "H 0.816 -2.588 -2.533", "H -0.374 -1.691 -2.087", "H 2.357 2.229 2.166", "H 0.988 1.864 1.520", "H 2.028 0.859 -1.961", "H 2.784 1.476 0.070"], "saddle 2": ["Si -2.044 1.894 -1.782", "O -1.147 0.524 -1.575", "Si -0.557 -0.252 -0.172", "Si -1.058 -2.482 -0.582", "O -1.458 0.591 0.938", "Si -1.685 0.482 2.569", "H -0.013 -1.292 1.433", "O 1.990 1.187 -2.546", "N 1.969 -1.181 2.646", "O 2.210 1.733 1.767", "O 0.100 -0.287 -3.920", "O 1.037 0.211 -0.206", "H -2.087 2.171 -3.238", "H -1.432 3.053 -1.085", "H -3.430 1.707 -1.286", "H -2.010 -2.957 0.459", "H -1.671 -2.786 -1.912", "H 0.185 -3.292 -0.472", "H -0.425 0.717 3.311", "H -2.656 1.548 2.919", "H -2.256 -0.830 2.956", "H 0.249 -1.245 -3.913", "H 2.910 0.920 -2.695", "H 2.281 -0.202 2.598", "H 2.691 -1.785 2.243", "H 0.860 -1.261 1.973", "H 1.506 2.189 2.252", "H 1.454 0.642 -3.171", "H -0.450 -0.110 -3.124", "H 1.372 0.597 -1.060", "H 1.824 -1.446 3.623", "H 1.741 1.245 1.049"], "the products' complex": ["Si -2.490 -0.424 1.773", "O -1.315 -1.488 1.333", "Si 0.035 -1.611 0.378", "Si -0.266 -3.471 -1.008", "O 1.279 -1.963 1.413", "Si 2.611 -1.310 2.123", "H 0.940 3.374 -2.319", "O 0.645 1.929 1.047", "N -1.485 1.116 -1.853", "O -1.559 3.220 0.073", "O 0.306 -0.259 -0.428", "O 2.560 -0.053 -1.859", "H -1.930 0.653 2.626", "H -3.518 -1.169 2.536", "H -3.114 0.187 0.574", "H 0.941 -3.717 -1.845", "H -0.539 -4.716 -0.236", "H -1.415 -3.255 -1.931", "H 3.448 -2.421 2.634", "H 3.391 -0.515 1.142", "H 2.219 -0.433 3.254", "H -0.757 2.821 0.500", "H 0.568 1.101 0.488", "H -1.662 1.947 -1.249", "H -2.360 0.603 -2.001", "H -0.772 0.497 -1.345", "H -1.117 1.419 -2.760", "H -2.267 3.120 0.727", "H 1.155 2.701 -2.037", "H 1.475 2.344 0.773", "H 1.723 -0.138 -1.323", "H 3.269 -0.091 -1.200"]}, "run_times": ["search by a learned potential (OrbMol-v2) plus a model of solvation (32 atoms): 825 s on 32 vCPUs (Intel Xeon).", "convergence of saddles, with the descents to their ends, by B3LYP-D4 in C-PCM water, in PySCF, 4 runs (32 atoms): 830 to 1,289 s each on 16 vCPUs (AMD EPYC, Intel Xeon).", "relaxation of the lowest candidates by B3LYP-D4 in C-PCM water, in PySCF, 3 runs (32 atoms): 505 to 786 s each on 16 vCPUs (AMD EPYC, Intel Xeon).", "vibrations by B3LYP-D4 in C-PCM water, in PySCF, 5 runs (32 atoms): 683 to 1,001 s each on 32 vCPUs (AMD EPYC).", "def2-TZVPD single points in PySCF, in four functionals in SMD water, and in ωB97M-V also in C-PCM and a vacuum, 8 runs (32 atoms): 514 to 1,614 s each on 8 vCPUs (AMD EPYC, Intel Xeon).", "search by a learned potential (OrbMol-v2) plus a model of solvation, 3 runs (16 to 17 atoms): 148 to 433 s each on 16 vCPUs (AMD EPYC).", "relaxation of the lowest candidates by B3LYP-D4 in C-PCM water, in PySCF, 4 runs (2 to 16 atoms): 12 to 212 s each on 4 vCPUs (AMD EPYC).", "vibrations by B3LYP-D4 in C-PCM water, in PySCF, 2 runs (16 to 17 atoms): 169 to 204 s each on 16 vCPUs (AMD EPYC).", "vibrations by B3LYP-D4 in C-PCM water, in PySCF, 3 runs (2 to 16 atoms): 4 to 267 s each on 4 vCPUs (AMD EPYC).", "search by a learned potential (OrbMol-v2) plus a model of solvation, 2 runs (2 to 3 atoms): 10 to 13 s each on 4 vCPUs (AMD EPYC).", "relaxation of the lowest candidates by B3LYP-D4 in C-PCM water, in PySCF (17 atoms): 199 s on 8 vCPUs (AMD EPYC).", "def2-TZVPD single points in PySCF, in four functionals in SMD water, and in ωB97M-V also in C-PCM and a vacuum, 5 runs (2 to 17 atoms): 5 to 329 s each on 4 vCPUs (AMD EPYC)."]}